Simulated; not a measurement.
{"formula": "RbNa2BS3", "space_group": "Pmmn", "property": "relaxed structure and formation energy", "method": {"name": "r²SCAN+rVV10", "program": "dft"}, "notes": ["A learned potential took the relaxation's first steps, and DFT finished it. No distortion of lower symmetry was looked for, except any that an order of spins or orbitals brings, so the crystal may be unstable against one.", "The hull is built from a list of measured and predicted phases of these elements, in the same method. Most of those were relaxed by a learned potential and then loosely by DFT, which in a few left the potential's cell as it was.", "A label such as S1 counts that element's sites, in the structure's order.", "Our list of phases has no other structure of this formula, so none was compared.", "The gap in r²SCAN+rVV10 is typically 20 to 30% too narrow, by our tests."], "values": {"formation_energy_eV_per_atom": -1.152, "energy_above_hull_meV_per_atom": 12, "cohesive_energy_eV_per_atom": 3.81, "band_gap_eV": 2.83, "gap_is_direct": false, "least_direct_gap_eV": 2.95, "density_g_per_cm3": 2.35, "volume_Å3_per_atom": 24.03, "magnetic_order": "none", "dimensions_of_bonding": 3, "is_polar": false, "nearest_neighbours_Å": {"B–S": 1.81, "Na–S": 2.74, "Rb–S": 3.45}, "neighbours": {"Rb": "6 S (2 at 3.45, 2 at 3.51 and 2 at 3.73 Å) and 2 Na at 3.71 Å [2 more S at 4.20 Å]", "Na": "5 S (1 at 2.74, 2 at 2.76 and 2 at 2.84 Å) [NaS₅ square pyramid]", "B": "3 S (1 at 1.81 and 2 at 1.83 Å)", "S1": "1 B at 1.81 Å, 2 Na at 2.74 Å and 4 Rb (2 at 3.45 and 2 at 3.73 Å)", "S2": "1 B at 1.83 Å, 4 Na (2 at 2.76 and 2 at 2.84 Å) and 1 Rb at 3.51 Å"}, "shortest_distances_of_other_pairs_Å": {"Na–B": 3.14, "Na–Na": 3.19, "Rb–B": 3.75}, "lowest_mixture_of_other_formulas": [{"formula": "Na3BS3", "space_group": "C2/c", "share_of_atoms": 0.667, "formation_energy_eV_per_atom": -1.129, "structure_is_from": "the Materials Project"}, {"formula": "Rb3BS3", "space_group": "P2_1/c", "share_of_atoms": 0.333, "formation_energy_eV_per_atom": -1.233, "structure_is_from": "the Materials Project"}], "energy_above_that_mixture_meV_per_atom": 12}, "structure": {"origin_choice": 2, "cell": {"a": 6.878, "b": 7.256, "c": 6.741}, "sites": [["Rb", "2a", 0.25, 0.25, 0.0807], ["Na", "4e", 0.25, 0.53, 0.6203], ["B", "2b", 0.25, 0.75, 0.2201], ["S", "2b", 0.25, 0.75, 0.9511], ["S", "4f", 0.5219, 0.25, 0.6393]], "relaxed_in": "r²SCAN+rVV10", "before_relaxation": {"source": "a calculated one, made by putting other elements into a structure from the Materials Project or the Crystallography Open Database and relaxing it with the learned potential PET-OMat", "space_group": "Pmmn", "origin_choice": 2, "cell": {"a": 6.957, "b": 7.438, "c": 6.87}, "sites": [["Rb", "2a", 0.25, 0.25, 0.0673], ["Na", "4e", 0.25, 0.5307, 0.6198], ["B", "2b", 0.25, 0.75, 0.2193], ["S", "2b", 0.25, 0.75, 0.9541], ["S", "4f", 0.5244, 0.25, 0.6407]]}}, "notes_on_the_results": {"notes": ["Through its 5 S, Na shares a face with 1 Na, edges with 3 Na and 1 B, and corners with 4 Na (Na–S–Na 139°) and 3 B. Through its 3 S, B shares edges with 2 Na, and corners with 6 Na. That count leaves out Rb.", "The formation energy is relative to bcc Rb, bcc Na, α-rhombohedral B and orthorhombic S₈.", "No moments survive from a start with parallel spins.", "The band gap is indirect, from the zone-boundary point k = (0, 0, 0.5) to a point near k = (0, 0.19, 0). The least direct gap lies at the zone-boundary point k = (0, 0, 0.5). Here k is in the reciprocal axes of the conventional cell."], "on_the_method": {"known_error": "On compounds with a large volume per atom in our tests, it missed measured formation enthalpies by 0.06 eV per atom and volumes by 1.7% on average. Its competing phases and elements may have used any of our builds. Put on one zero, their energies agreed within 0.13 meV per atom in nine of ten, but about one magnetic run in fifty ended in another state."}}, "run_times": {"relaxation_and_ground_state": ["The learned potential PET-MAD, first guess at the structure, which DFT may not use (14 atoms): 17 s on 4 vCPUs (Intel Xeon).", "r²SCAN+rVV10 single point, 2 runs (14 atoms): 22 s (36 k-points, spin-polarised) and 24 s (108 k-points) on 4 vCPUs (Intel Xeon).", "r²SCAN+rVV10 relaxation (14 atoms, 36 k-points, 6 steps): 12 s on 16 vCPUs (Intel Xeon).", "r²SCAN+rVV10 single point with band energies, 3 runs (14 atoms, 36 k-points): from 3 s (bands at 28 k-points) to 8 s (bands at 67 k-points) on 16 vCPUs, summing to 16 s.", "r²SCAN+rVV10 single point with band energies (14 atoms, 36 k-points, bands at 6 k-points): 10 s on 4 vCPUs (Intel Xeon).", "Together these used 12 vCPU-minutes."]}}